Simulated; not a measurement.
{"formula": "Zr5Te4", "space_group": "I4/m", "property": "electron–phonon coupling and superconductivity", "method": {"name": "Harmonic phonons and their coupling to the electrons by linear response in r²SCAN, without spin–orbit coupling, and then the isotropic Eliashberg equations, with an assumed μ* of 0.13, the conventional value (arXiv:cond-mat/9604124), which we take at the phonons' root mean square energy", "program": "dft", "known_error": "In our tests on 39 superconductors it gave 0.3 to 5.5 times the measured transition temperature, and typically 1.3 times, on 20 its λ was typically 1.5 times the value inferred from experiment, and a few metals that hardly superconduct, or don't, got transitions of up to 12 K."}, "notes": ["The mesh of phonons stands for a supercell 12 Å wide. The electrons' smearing of 0.4 eV, with which the phonons were calculated, can hide a weak charge-density wave. For the sums over the Fermi surface, the phonons and their coupling were interpolated onto a much denser mesh.", "Our own script gets the gap at 0 K, which is Δ and not 2Δ, from the isotropic transition by Mitrović's fit, the coherence length from that gap, and the penetration depth from λ and the plasma energy, as means over directions for a crystal without defects."], "caution": "Some of these results are doubtful; see the notes after them.", "structure": {"cell": {"a": 10.862, "c": 3.882}, "sites": [["Zr", "2a", 0, 0, 0], ["Zr", "8h", 0.3091, 0.3691, 0], ["Te", "8h", 0.0529, 0.2794, 0]], "relaxed_in": "r²SCAN", "starting_structure": "a measured one from the Crystallography Open Database"}, "values": {"electron_phonon_coupling_lambda": 0.43, "lambda_by_the_element_that_moves": {"Zr": 0.22, "Te": 0.2}, "three_lowest_branches_share_of_lambda_percent": 20, "most_strongly_coupled_share_of_the_zone_that_gives_half_of_lambda_percent": 46, "superconducting_temperature_K": 0.4, "superconducting_temperature_at_other_mu_star_K": {"0.10": 0.85, "0.16": 0.15}, "superconducting_temperature_anisotropic_K": 0.47, "superconducting_temperature_by_mcmillans_formula_K": 0.47, "superconducting_temperature_by_allen_and_dynes_formula_K": 0.48, "superconducting_gap_meV": 0.061, "london_penetration_depth_nm": 94, "coherence_length_nm": 730, "sommerfeld_coefficient_with_phonon_enhancement_mJ_per_K2_per_mol_of_formula_units": 20, "states_of_both_spins_at_fermi_level_per_eV_per_atom": 0.67, "plasma_energy_eV": 2.5, "root_mean_square_fermi_speed_1e6_m_per_s": 0.3, "coupling_weighted_logarithmic_mean_phonon_energy_meV": 14, "coupling_weighted_root_mean_square_phonon_energy_meV": 16, "lambda_times_mean_square_phonon_energy_meV2": 120, "phonon_energy_below_which_half_of_lambda_lies_meV": 15, "highest_phonon_energy_meV": 26}, "ground_state": {"method": "r²SCAN", "program": "dft", "energy_above_hull_meV_per_atom": 0, "magnetic_order": "none"}, "notes_on_the_results": {"notes": ["The density of states is averaged over much less than 0.1 eV, and a mean over that range differs from it.", "The anisotropic transition temperature is from equations that let the gap vary over the Fermi surface, and follow the density of states away from the Fermi level. At a quarter of that temperature, the middle 90% of the states at the Fermi level have gaps of 0.047 to 0.088 meV, a spread of 60% of their mean. With a transition under 1 K, that spread is unsure, and isn't among the values.", "With an eighth of the points on the mesh for the Fermi surface, λ comes out 2% higher, and the transition within 0.1 K. The full mesh's density of states is within 3% of the converged one. The phonons' own mesh wasn't refined. The phonons were calculated directly at none of the wavevectors that would double the primitive cell, so an instability there could be missed."]}, "run_times": {"this_property": ["r²SCAN single point, 2 runs (9 atoms): 7 s (48 k-points) and 20 s (375 k-points) on 4 vCPUs (AMD EPYC).", "r²SCAN relaxation (9 atoms, 160 k-points, 2 steps): 5 s on 16 vCPUs (AMD EPYC).", "r²SCAN DFPT electron–phonon coupling with its ground state, Boltzmann resistivity and Eliashberg equations (9 atoms, 9×9×9 k-mesh, 3×3×3 q-mesh, 22×22×22 fine k- and q-mesh): 18 h on 60 vCPUs (Intel Xeon).", "Together these used 1062 vCPU-hours."]}}